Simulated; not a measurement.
{"formula": "ZrPd8Al2", "space_group": "C2/m", "property": "optical response and colour of a metal", "method": {"name": "r²SCAN", "program": "dft", "known_error": "In our tests on 21 metals, its reflectance near 633 nm missed the measured one by 4 percentage points in the median, but by 19 to 28 in copper, TiN and AuAl₂, and in an earlier test by 38 in VN."}, "notes": ["The spectrum is that of independent particles, without local fields or spin–orbit coupling. The free electrons' damping isn't calculated, but taken as 0.1 eV. The transitions between bands are smeared by 0.1 eV, and their lifetimes, which would smooth peaks and dips, are left out.", "A reflectance is a flat surface's at normal incidence, and the colour is that of its mirror reflection in daylight. They and ε are means over polarisations. The film is free-standing and has that mean ε, and the sunlight is AM1.5G. The sphere is far smaller than the wavelength, and a value for a range is a mean over photon energy.", "The lowest plasmon is taken as the first energy at which ε₁ rises through zero with an ε₂ under 2, or under 5 if that zero is sharp."], "values": {"unscreened_plasma_energy_of_free_electrons_eV": 3.74, "least_unscreened_plasma_energy_over_polarisations_eV": 3.35, "polarisation_of_plasmon_and_onset": "in the direction in which the crystal conducts best", "lowest_plasmon_eV": null, "interband_onset_eV": null, "reflectance_percent": {"450 nm": 56, "550 nm": 54, "633 nm": 54, "650 nm": 54}, "permittivity_at_633_nm": {"ε1": 0.06, "ε2": 21}, "interband_ε2": {"0.5 eV": 91, "0.75 eV": 52, "1 eV": 37, "1.25 eV": 27, "1.5 eV": 22, "2 eV": 21, "3 eV": 15, "5 eV": 6.5}, "colour_CIELAB": {"L*": 78, "a*": 2, "b*": -1, "C*": 2}, "sunlight_absorbed_by_an_opaque_piece_percent": 40, "daylight_through_a_10_nm_film_percent": 22, "width_of_hyperbolic_range_eV": 0.0, "absorption_of_a_small_sphere_in_water_um2_per_um3": {"400 to 700 nm": 14, "700 to 1350 nm": 5.6}, "mean_interband_ε2_from_800_to_2500_nm": 41}, "structure": {"cell": {"a": 13.769, "b": 4.075, "c": 6.367, "beta": 110.98}, "sites": [["Zr", "2a", 0, 0, 0], ["Pd", "4i", 0.1096, 0, 0.4689], ["Pd", "4i", 0.1802, 0, 0.9311], ["Pd", "4i", 0.3469, 0, 0.7843], ["Pd", "4i", 0.4597, 0, 0.2735], ["Al", "4i", 0.2835, 0, 0.3441]], "relaxed_in": "r²SCAN", "starting_structure": "a calculated one from the Alexandria database"}, "ground_state": {"method": "r²SCAN", "program": "dft", "energy_above_hull_meV_per_atom": 70, "magnetic_order": "none"}, "notes_on_the_results": {"notes": ["The free electrons' plasma energy is 3.74 eV (4.0 at 53° from c, 3.9 along b and 3.4 at 32° from a). The plasmon is given for light polarised in the direction in which the crystal conducts best. That polarisation's ε₁ first rises through zero at 8.86 eV, but with an ε₂ of 2.9 that is too damped to count as a plasmon. With such a loss a zero counts only if its width is under a fifth of its energy, and this one's width is more than that energy. That polarisation has no plasmon up to 24 eV.", "For light polarised in the direction in which the crystal conducts best, the ε₂ of the transitions between bands is already over 1 at 0.3 eV, the lowest energy that is looked at, so no onset is given.", "At 633 nm, by axis, ε is −2.7 + 24i nearly perpendicular to the bc plane, 0.60 + 19i along b and 2.3 + 20i at 9° from c. Depending on the polarisation, the reflectance runs from 52 to 58%, a contrast of 6 points.", "The absorption of a small sphere of it in water has no strong, clear peak between 0.5 and 5 eV, but rises to 77 μm² per μm³ by 5 eV. The sphere's plasmon needs ε₁ near −3.5 and a small ε₂.", "From 1.65 eV to 2.75 eV, ε₁ is negative for one polarisation and positive for another. But to count as hyperbolic it has to be larger in size than ε₂ in both, and no such range is 0.05 eV wide. Within that stretch it comes nearest at 2.54 eV, where ε is −2.8 + 20i at 55° from c and 2.6 + 19i at 34° from a."]}, "run_times": {"this_property": ["r²SCAN single point with independent-particle optics (11 atoms, 384 k-points, 179 bands, k·p interpolation between the k-points): 96 s on 16 vCPUs (Intel Xeon)."]}}